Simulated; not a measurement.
{"material": "amorphous SiO₂/largely crystalline HfO₂ with an oxide layer of 75% La and 25% Ac", "family": "dipole layers between amorphous silica and largely crystalline hafnia", "design": {"dopant": "Ac", "codopant": "La", "share": 75}, "added_cations_1e14_per_cm2": {"Ac": 1.81, "La": 5.44}, "method": "Learned potentials made this structure. NEP89 quenched the two films, and PET-MAD relaxed them, and then, with every mass set to 25 u, melted the middle of the stack at 5000 K, held it at 3200 K for 4.5 ps, cooled it to 1400 K in 9 ps and then to 100 K, and relaxed it. r²SCAN at 500 eV (PAW, Γ point, dipole correction) then relaxed it for up to 12 steps, towards 0.12 eV/Å. Atoms tagged 0 stayed where the potentials put them, and those tagged 2 moved as one body. The undoped stacks' and crystalline oxides' values were calculated beforehand in the DFT code, with the same PAW files. A threshold shift is the vacuum step of a blank, which is the same stack with a layer of HfO₂, less this stack's.", "check_against_measurements": "This method missed its check: for six elements, differences between mean shifts were 0.32 V off, where 0.25 was allowed and predicting no change gives 0.44. That supports a large change's direction, and not its size. The other quantities are unchecked. No measured shift was compared for Ac.", "limits": "There is no silicon channel, gate metal or fixed charge, and the layer was put at the interface by hand. The potentials have no explicit long-range electrostatics. PET-MAD's energies favour large dipoles more than r²SCAN's do, so it probably exaggerates differences between layers. The slab's free faces can set its gap. The melt's height is fixed by an assumed volume for each oxide, which the added thickness mostly repeats.", "note": "This is one small glass. Its step scatters from glass to glass by 0.6 to 1.2 V, depending on the layer, so only the mean of many is a prediction. A state's shares are as the DFT code divides it among the atoms, and another division would give other shares.", "zero_of_the_shifts": "The blank only adds HfO₂ to HfO₂, which should shift nothing, yet its vacuum step lies 0.26 ± 0.05 V from that of the stack with no layer, for an unknown cause. So the zero of these shifts is unsure by about that much, and those from the blank were mostly more negative than the measured ones.", "threshold_shift_of_all_cells_V": {"mean": -0.598, "standard_error": 0.068, "cells": 128, "mean_from_the_stack_with_no_layer": -0.333}, "r2SCAN": {"vacuum_step_hafnia_less_silica_eV": -0.682, "slab_gap_eV": 3.96, "highest_filled_state_shares": {"Si": 0.01, "O": 0.93, "Hf": 0.01, "La": 0.05, "Ac": 0.01}, "lowest_empty_state_shares": {"Si": 0.0, "O": 0.39, "Hf": 0.61, "La": 0.0, "Ac": 0.0}, "threshold_shift_V": -0.711, "largest_force_left_eV_per_angstrom": 0.086, "dopants": {"Ac": {"effective_coordination_number": 7.12, "oxygen_bond_angstrom": 2.566, "share_of_its_oxygens_on_Si": 0.27, "share_of_its_oxygens_on_Hf": 0.6}, "La": {"effective_coordination_number": 4.67, "oxygen_bond_angstrom": 2.391, "share_of_its_oxygens_on_Si": 0.41, "share_of_its_oxygens_on_Hf": 0.55}}, "Si_O_Si_bridges": 41, "oxygens_on_one_Si": 14, "O_O_bonds": 0}, "structure_from_the_learned_potentials": {"cell_angstrom": [10.5, 10.5, 29.0], "elements": "Si O O O O O O O O O Si Si O Si O O O O O Si O O Si Si Si O O Si O O O O O Si Si Si Si O O O Si O Si O O Si O Si O O O O O O O Si Si O O Si O Si Si O O Si O O O O O Si Hf Hf O Hf Hf O O O Hf O Hf O O O O O O O O O O O Hf Hf O O O O O O O O O O O Hf O O O Hf O Hf Hf O Hf O O Hf O Hf Hf O O Hf O O Hf O O Hf Hf O Hf O O O Hf O Hf O O Hf La La O O O O Ac O La Ac O O O O La O La O La O", "tags": "01001000000011111010000110011010001111010101011010101011001001100001111011121212221222222221112211222112122112121211121212221112211121211112122111111111111111111111", "positions_angstrom": [[1.001, 0.464, 6.045], [0.731, 9.229, 9.864], [0.733, 9.462, 5.418], [10.414, 1.648, 5.703], [0.246, 10.021, 12.374], [9.079, 9.995, 8.382], [3.467, 5.588, 7.257], [7.79, 6.24, 5.057], [2.524, 7.428, 5.432], [0.857, 7.606, 7.37], [3.625, 1.691, 6.508], [9.263, 5.832, 5.64], [10.288, 3.819, 10.312], [4.124, 8.852, 11.054], [9.788, 2.197, 12.281], [8.749, 3.2, 17.023], [4.875, 4.633, 10.478], [1.061, 4.887, 7.606], [1.143, 7.529, 12.083], [0.24, 6.236, 8.0], [2.949, 3.075, 6.995], [9.174, 3.035, 7.736], [0.988, 7.881, 5.767], [5.235, 6.204, 10.778], [9.337, 5.188, 10.32], [4.939, 6.402, 5.109], [7.831, 2.153, 5.679], [9.625, 2.323, 10.717], [10.409, 6.247, 9.592], [4.55, 7.909, 7.189], [4.737, 1.97, 9.886], [6.599, 3.22, 7.736], [0.977, 0.293, 7.651], [2.572, 4.368, 7.869], [9.534, 1.772, 16.598], [0.064, 10.413, 8.946], [9.544, 4.642, 17.028], [7.432, 9.294, 10.336], [10.41, 6.859, 5.047], [7.937, 8.276, 12.761], [3.802, 6.824, 6.224], [8.113, 2.396, 10.017], [9.294, 2.764, 6.113], [3.869, 7.204, 10.972], [5.089, 1.95, 5.841], [7.029, 9.334, 11.948], [2.742, 3.947, 9.42], [7.906, 3.385, 8.714], [8.03, 4.868, 9.414], [3.947, 0.714, 7.742], [5.36, 9.068, 12.083], [9.305, 6.053, 7.264], [10.487, 1.22, 9.894], [6.349, 5.993, 7.219], [9.289, 5.593, 11.852], [3.915, 3.308, 10.425], [7.565, 9.588, 8.713], [6.233, 4.165, 5.282], [2.732, 9.47, 11.668], [6.339, 5.727, 5.612], [6.504, 0.295, 8.487], [4.958, 0.586, 8.984], [1.081, 9.026, 11.457], [2.498, 0.951, 5.597], [7.126, 8.416, 7.694], [6.422, 2.822, 6.15], [9.533, 4.225, 5.387], [1.358, 4.263, 13.735], [5.821, 6.986, 9.48], [6.118, 6.232, 12.078], [4.467, 9.726, 9.74], [5.906, 7.376, 7.924], [1.75, 1.083, 20.002], [3.232, 7.378, 17.352], [2.8, 5.586, 18.416], [8.895, 7.036, 23.524], [5.904, 9.265, 19.164], [1.891, 8.29, 21.94], [3.678, 0.793, 20.538], [1.894, 0.316, 22.135], [3.644, 9.702, 22.424], [5.394, 8.29, 21.942], [6.908, 1.263, 17.472], [0.147, 5.886, 23.948], [3.644, 3.079, 23.895], [8.894, 5.564, 22.138], [0.144, 8.326, 23.897], [5.392, 3.04, 21.938], [7.14, 3.078, 23.894], [7.143, 8.328, 23.899], [3.645, 0.639, 23.948], [3.675, 9.062, 16.294], [0.588, 4.357, 17.565], [0.068, 5.126, 20.245], [3.644, 4.451, 22.424], [0.144, 9.701, 22.426], [5.609, 1.858, 16.053], [6.99, 9.662, 17.482], [0.145, 3.078, 23.893], [7.143, 0.639, 23.953], [1.894, 3.041, 21.939], [7.274, 10.026, 20.366], [8.343, 1.042, 15.731], [3.645, 5.888, 23.951], [2.745, 2.482, 18.802], [8.893, 8.29, 21.942], [5.396, 0.315, 22.134], [5.036, 4.126, 16.253], [7.195, 2.015, 19.415], [5.393, 5.565, 22.135], [6.929, 7.483, 18.972], [7.144, 9.701, 22.428], [3.678, 0.838, 14.218], [1.896, 7.036, 23.522], [4.804, 2.305, 19.817], [9.904, 5.149, 15.538], [8.976, 1.368, 20.128], [8.893, 0.314, 22.139], [5.163, 0.662, 18.429], [5.395, 1.786, 23.522], [0.19, 2.42, 19.901], [8.894, 1.786, 23.524], [5.393, 7.036, 23.524], [7.142, 5.889, 23.948], [4.286, 8.071, 18.99], [0.216, 9.266, 18.324], [4.95, 6.008, 16.867], [0.145, 0.639, 23.949], [1.895, 1.788, 23.522], [1.77, 0.09, 18.303], [1.456, 7.878, 17.942], [1.758, 4.252, 19.327], [7.142, 4.452, 22.423], [0.034, 10.285, 20.271], [0.145, 4.452, 22.423], [9.418, 7.929, 19.082], [5.381, 3.467, 18.169], [6.098, 4.101, 14.566], [8.896, 6.211, 20.004], [1.897, 5.566, 22.132], [8.124, 7.862, 17.293], [3.64, 8.329, 23.894], [8.893, 3.04, 21.94], [1.528, 4.792, 15.628], [2.767, 8.732, 14.253], [1.43, 5.286, 11.792], [7.87, 7.486, 15.396], [9.288, 0.942, 18.058], [1.175, 10.022, 14.818], [0.438, 2.011, 15.882], [5.255, 5.764, 19.382], [8.707, 5.725, 17.905], [3.246, 0.921, 16.65], [1.361, 1.633, 13.426], [7.335, 4.99, 20.349], [2.358, 6.562, 15.514], [3.161, 3.569, 15.887], [9.621, 9.05, 16.674], [5.654, 1.8, 13.706], [7.199, 0.236, 12.769], [7.678, 5.968, 13.664], [3.164, 3.03, 11.808], [9.183, 9.591, 14.345], [3.698, 4.11, 20.385]]}, "structure_after_r2SCAN": {"cell_angstrom": [10.5, 10.5, 29.0], "elements": "Si O O O O O O O O O Si Si O Si O O O O O Si O O Si Si Si O O Si O O O O O Si Si Si Si O O O Si O Si O O Si O Si O O O O O O O Si Si O O Si O Si Si O O Si O O O O O Si Hf Hf O Hf Hf O O O Hf O Hf O O O O O O O O O O O Hf Hf O O O O O O O O O O O Hf O O O Hf O Hf Hf O Hf O O Hf O Hf Hf O O Hf O O Hf O O Hf Hf O Hf O O O Hf O Hf O O Hf La La O O O O Ac O La Ac O O O O La O La O La O", "tags": "01001000000011111010000110011010001111010101011010101011001001100001111011121212221222222221112211222112122112121211121212221112211121211112122111111111111111111111", "positions_angstrom": [[1.001, 0.464, 6.045], [0.734, 9.213, 9.799], [0.733, 9.462, 5.418], [10.414, 1.648, 5.703], [0.29, 10.065, 12.278], [9.079, 9.995, 8.382], [3.467, 5.588, 7.257], [7.79, 6.24, 5.057], [2.524, 7.428, 5.432], [0.857, 7.606, 7.37], [3.625, 1.691, 6.508], [9.263, 5.832, 5.64], [10.296, 3.799, 10.312], [4.135, 8.798, 10.96], [9.753, 2.171, 12.278], [9.029, 3.34, 16.86], [4.999, 4.626, 10.307], [1.061, 4.887, 7.606], [1.177, 7.571, 12.029], [0.24, 6.236, 8.0], [2.949, 3.075, 6.995], [9.174, 3.035, 7.736], [0.988, 7.881, 5.767], [5.279, 6.18, 10.738], [9.368, 5.175, 10.323], [4.939, 6.402, 5.109], [7.831, 2.153, 5.679], [9.611, 2.313, 10.719], [10.437, 6.24, 9.586], [4.55, 7.909, 7.189], [4.776, 1.951, 9.845], [6.599, 3.22, 7.736], [0.977, 0.293, 7.651], [2.572, 4.368, 7.869], [9.833, 1.919, 16.437], [0.055, 10.42, 8.937], [9.824, 4.783, 16.863], [7.427, 9.278, 10.308], [10.41, 6.859, 5.047], [7.936, 8.373, 12.724], [3.802, 6.824, 6.224], [8.1, 2.392, 10.009], [9.294, 2.764, 6.113], [3.861, 7.142, 10.905], [5.089, 1.95, 5.841], [6.998, 9.375, 11.899], [2.777, 3.954, 9.422], [7.906, 3.385, 8.714], [8.058, 4.866, 9.409], [3.947, 0.714, 7.742], [5.346, 9.016, 12.012], [9.305, 6.053, 7.264], [10.481, 1.229, 9.872], [6.349, 5.993, 7.219], [9.323, 5.624, 11.831], [4.018, 3.324, 10.366], [7.565, 9.588, 8.713], [6.233, 4.165, 5.282], [2.759, 9.478, 11.526], [6.339, 5.727, 5.612], [6.504, 0.295, 8.487], [4.968, 0.561, 8.962], [1.111, 9.05, 11.385], [2.498, 0.951, 5.597], [7.126, 8.416, 7.694], [6.422, 2.822, 6.15], [9.533, 4.225, 5.387], [1.567, 4.386, 13.587], [5.856, 7.019, 9.48], [6.105, 6.201, 12.06], [4.499, 9.666, 9.655], [5.906, 7.376, 7.924], [2.075, 1.215, 19.802], [3.582, 7.515, 17.127], [3.117, 5.701, 18.156], [9.244, 7.18, 23.313], [6.226, 9.453, 18.977], [2.241, 8.435, 21.729], [4.02, 0.913, 20.333], [2.244, 0.46, 21.924], [3.993, 9.847, 22.213], [5.743, 8.435, 21.731], [7.182, 1.457, 17.245], [0.496, 6.031, 23.737], [3.993, 3.224, 23.684], [9.244, 5.708, 21.927], [0.493, 8.47, 23.686], [5.742, 3.184, 21.728], [7.489, 3.223, 23.683], [7.493, 8.473, 23.688], [3.995, 0.784, 23.737], [3.974, 9.204, 16.074], [0.866, 4.506, 17.398], [0.421, 5.279, 20.058], [3.994, 4.596, 22.213], [0.493, 9.845, 22.215], [5.848, 2.008, 15.828], [7.295, 9.832, 17.297], [0.494, 3.222, 23.682], [7.492, 0.783, 23.742], [2.244, 3.185, 21.728], [7.629, 10.211, 20.165], [8.642, 1.197, 15.566], [3.994, 6.033, 23.74], [3.087, 2.62, 18.622], [9.242, 8.435, 21.731], [5.745, 0.459, 21.923], [5.279, 4.264, 16.089], [7.529, 2.158, 19.195], [5.742, 5.71, 21.924], [7.281, 7.681, 18.862], [7.493, 9.846, 22.217], [3.816, 0.936, 14.03], [2.245, 7.18, 23.311], [5.11, 2.454, 19.611], [10.161, 5.301, 15.377], [9.286, 1.486, 19.916], [9.242, 0.459, 21.928], [5.473, 0.827, 18.228], [5.744, 1.931, 23.311], [0.526, 2.544, 19.716], [9.243, 1.931, 23.313], [5.743, 7.181, 23.313], [7.492, 6.034, 23.737], [4.628, 8.236, 18.748], [0.554, 9.399, 18.105], [5.286, 6.159, 16.654], [0.494, 0.783, 23.738], [2.244, 1.932, 23.311], [2.093, 0.235, 18.103], [1.796, 8.021, 17.703], [2.09, 4.396, 19.119], [7.492, 4.596, 22.212], [0.385, 10.404, 20.072], [0.494, 4.596, 22.212], [9.791, 8.058, 18.893], [5.719, 3.596, 17.967], [6.325, 4.253, 14.407], [9.237, 6.361, 19.825], [2.246, 5.71, 21.921], [8.436, 8.028, 17.161], [3.989, 8.474, 23.683], [9.242, 3.185, 21.729], [1.792, 4.942, 15.464], [2.946, 8.876, 14.108], [1.578, 5.389, 11.676], [8.121, 7.627, 15.295], [9.639, 1.077, 17.875], [1.339, 10.149, 14.688], [0.732, 2.199, 15.73], [5.602, 5.939, 19.204], [9.001, 5.868, 17.745], [3.532, 1.071, 16.456], [1.488, 1.741, 13.314], [7.683, 5.129, 20.159], [2.656, 6.689, 15.301], [3.412, 3.716, 15.704], [9.908, 9.192, 16.496], [5.709, 2.012, 13.454], [7.121, 0.326, 12.609], [7.789, 6.067, 13.62], [3.39, 3.088, 11.804], [9.304, 9.708, 14.214], [4.031, 4.273, 20.178]]}, "run_times": ["melt and quench of 2 cells with the learned potential PET-MAD, 64 runs (164 atoms): 1,995 to 6,386 s each on 4 vCPUs (AMD EPYC, Intel Xeon).", "r²SCAN relaxation, 128 runs (164 atoms): 280 to 3,078 s each on 16 vCPUs (AMD EPYC, Intel Xeon).", "HSE06 single point, 4 runs (164 atoms): 790 to 1,304 s each on 16 vCPUs (AMD EPYC, Intel Xeon)."]}